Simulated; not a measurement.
{"formula": "La3Pt2AgIn3", "space_group": "P-62m", "property": "orbital make-up of the electronic states", "method": {"name": "r²SCAN, with Löwdin's projections of the states", "program": "our DFT code", "known_error": "In our tests on 61 crystals, our DFT code and VASP agreed within 0.05 eV on a centre and 1 point on a share nine times in ten, but another choice of orbitals often changes a share by 10 to 60% of itself, and typically moves a centre by 0.1 eV, or by 0.3 for an early metal's d and 0.7 for a metal's p."}, "notes": ["Our DFT code projects the states on free atoms' orbitals, made orthogonal by Löwdin's method, and our own script averages over energy, so counts and shares are approximate.", "A shell's centre is the mean energy of the middle 80% of its filled states, over all its element's atoms, and its marks are the means around their 10% and 90% points. Its count includes its share of the bonds, so a formally empty shell has one too.", "Energies are from the Fermi level, and states are counted down to −12 eV, or −17 for La 5d, In 5s and In 5p. A shell may have gaps between its marks, so its centre is a mean and needn't be a level. Weight in a distant band can pull a mark far out, and the centre too.", "Densities of states are of both spins, and are converged to about 5%, except beside narrow peaks and in dips. Those at the Fermi level are averaged over about 0.1 eV, so beside a steep edge they take in its tail.", "The rest of the states lies in shells that aren't named, such as most elements' outer s, or in no orbital, as between the atoms. Most metals' empty p shells aren't projected on, so their neighbours' counts and shares take in part of that weight.", "The d shell of La is wide enough to take in part of the neighbours' states, so its weight in the filled states and at the Fermi level can be too high.", "The f shell of La is empty in the free atom, so its count is mixed in from other states, and its weight in the filled states and at the Fermi level depends much on the projection.", "These states are calculated without spin–orbit coupling, which would split In 5p and Pt 5d."], "structure": {"cell": {"a": 7.873, "c": 4.118}, "sites": [["La", "3f", 0.4199, 0, 0], ["Pt", "2d", "1/3", "2/3", 0.5], ["Ag", "1a", 0, 0, 0], ["In", "3g", 0.7468, 0, 0.5]], "relaxed_in": "r²SCAN", "starting_structure": "a calculated one from the Open Quantum Materials Database"}, "values": {"filled_shells": {"La 5d": {"electrons_per_atom": 2.1, "centre_eV": -2.41, "lower_mark_eV": -5.5, "upper_mark_eV": -0.2}, "La 4f": {"electrons_per_atom": 0.2, "centre_eV": -1.79, "lower_mark_eV": -3.9, "upper_mark_eV": -0.2}, "Pt 5d": {"electrons_per_atom": 8.9, "centre_eV": -3.19, "lower_mark_eV": -3.9, "upper_mark_eV": -2.3}, "Ag 4d": {"electrons_per_atom": 9.7, "centre_eV": -5.36, "lower_mark_eV": -6.2, "upper_mark_eV": -4.7}, "In 5s": {"electrons_per_atom": 1.2, "centre_eV": -5.5, "lower_mark_eV": -7.4, "upper_mark_eV": -1.8}, "In 5p": {"electrons_per_atom": 2.1, "centre_eV": -2.18, "lower_mark_eV": -5.4, "upper_mark_eV": -0.3}}, "states_at_the_fermi_level_per_eV_per_atom": 0.48, "mean_states_per_eV_per_atom_in_ranges_from_the_fermi_level": {"−1.5 to 0 eV": 0.57, "−0.3 to 0 eV": 0.77, "0 to 0.3 eV": 0.37, "0 to 1.5 eV": 0.53}, "shares_at_the_fermi_level_percent": {"La 5d": 40, "In 5p": 36, "Pt 5d": 7, "La 4f": 5, "In 5s": 2, "Ag 4d": 1, "the rest": 9}, "states_at_the_fermi_level_per_eV_per_atom_of_its_element": {"La 5d": 0.58, "La 4f": 0.077, "Pt 5d": 0.14, "Ag 4d": 0.044, "In 5s": 0.03, "In 5p": 0.51}}, "ground_state": {"method": "r²SCAN", "program": "our DFT code", "energy_above_hull_meV_per_atom": 0, "magnetic_order": "none"}, "notes_on_the_results": {"notes": ["Within 1.5 eV of the Fermi level the density of states, per eV and atom and averaged over about 0.1 eV, is highest (0.85) at −0.20 eV. It stays above half of that from −1.23 to +0.03 eV. Within 1.5 eV of the Fermi level it is lowest (0.26) at the lower end of that range."]}, "run_times": {"this_property": ["Our DFT code, r²SCAN single point with density of states (9 atoms, 225 k-points, 1,600-point k-mesh for the density of states): 33 s on 16 vCPUs (AMD EPYC)."]}}